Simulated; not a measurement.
{"film": "amorphous In–Ga–Zn oxide (In:Ga:Zn = 10:1:1)", "defect": "an oxygen vacancy", "method": "Plane-wave PAW DFT in VASP 6.6.1, with the potentials In_d, Ga_d_GW, Zn, O and H, at 450 eV, in a periodic amorphous cell of about 72 metal atoms, made self-consistent at the one k-point (¼, ¼, ¼). Each run begins with a rough one in PBEsol, which in a charged cell gives a BRMIX warning, as it starts from neutral atoms. Every run is a single point at a structure that r²SCAN relaxed in our DFT code, in a cell that a learned potential had quenched. A defect's structure is a minimum from a search about one site. It needn't be the lowest there, nor its charge the stable one. The cell has one defect for about 100 O, and a uniform background cancels any charge. Its O are matched to the perfect film's by the least movement, which also names any vacant site, and a distance from the defect is from the nearest of that site and its H. r²SCAN and LAK are meta-GGAs, and HSE06 is a screened hybrid. A hyperfine coupling, as ESR or ENDOR sees it, is between the cell's one unpaired electron and a nucleus, with the atoms at rest, scalar relativity and no spin–orbit coupling. It has an isotropic (Fermi contact) part and a dipolar one, and its principal values include both. The core's polarisation is included for O, and left out for the metals. The nuclear g-factors are 5.586 for ¹H, −0.758 for ¹⁷O, 1.231 for ¹¹⁵In, 1.344 for ⁶⁹Ga and 0.350 for ⁶⁷Zn, from PySCF's table. An atom's spin is that within its own sphere, so the atoms' spins add up to less than one, and H's small sphere holds only about 37% of a neutral H atom's. The spread is the share of the atoms over which the spin lies, by the participation ratio of their spins' sizes. The pattern's standard deviation is that in field of all the ESR lines together, resolved splittings included, from the couplings of all the cell's In, Ga and H, taken as those isotopes, over all directions, at a g of 2 and in a much greater field. It isn't one line's width, and where one nucleus gives most of it, ESR may see separate lines. In, Ga and Zn count as bonded to O within 2.65, 2.35 and 2.5 Å, and to H within 2.45, 2.2 and 2.25, and H to O within 1.3. Sites with no such form, which can be most of them, give no value. Two sites that lead to one form count once, and a quantity is over those that have it in all its methods.", "film's_making": "The film is modelled by 7 cubic, periodic and stoichiometric cells of 177 atoms, with no surface and no hydrogen of their own. A learned potential cooled each from a melt, at 30 K/ps from 1,900 to 700 K, at no pressure. Most compositions were cooled more slowly, but those like this one then tend to crystallise. 1 more of this film's cells was dropped for beginning to crystallise. r²SCAN relaxed the cells to zero pressure, though a cube keeps a shear stress of about 1 GPa, and aged them: it put a vacancy (neutral, and +2) or a proton at each O, or a hydride beside each metal atom, relaxed, undid that and relaxed again, and kept any form that was over 0.04 eV lower with no O–O or metal–metal bond. A wider search can still find lower ones. A sputtered or ALD film isn't made so, and its structure may differ.", "known_errors": "Such a form is almost never the stable one, and many sites have none. Of about 2,100, 99% lay over the mean of the two neighbouring charges in HSE06, and a neutral H atom by 1.7 to 3.2 eV. In eight small radicals in r²SCAN, each element's largest principal values were on average within 3% of those of PySCF with all electrons. In another, whose spin lies in a p orbital of O, r²SCAN's isotropic part there was 50% too large, and HSE06's 4%. At a Zn with spin in its d shell, the core's term that is left out can exceed the isotropic coupling. In six defects' cells in r²SCAN, four k-points moved the largest isotropic coupling by at most 3%, though in three the gap closed, so a larger cell, which wasn't tried, might not hold the electron so. LAK's and HSE06's values are at r²SCAN's structure, and would differ at their own. No second code has repeated a film.", "lab_check": "Against the largest principal values at ten nuclei, of interstitial Zn in ZnSe, H in CaF₂, muonium in MgO and the radicals ZnH, GaO and InO, HSE06's median miss was 5%, with eight within 30%, which passes our bars of 15% and three quarters. r²SCAN's was 5%, and LAK's 6%. But the only Ga and In among them, in GaO and InO, were 46 and 68% too small in HSE06, 30 and 44% in r²SCAN, and 10 and 12% in LAK. We found no measured coupling of a vacancy, or in a film.", "summary_of": "Hyperfine couplings", "density_g/cm³": 6.57, "cells": 6, "the standard deviation of the whole ESR pattern at charge +1, in mT": {"values": 11, "how_many_of_those_are_of_a_form_that": {"is shallow in r²SCAN, and may ionise in a larger cell": 6, "relaxes to another structure in HSE06, and ionises": 1}, "mean": {"r²SCAN": 244.9, "LAK": 252.7, "HSE06": 261.9}, "standard_deviation": {"r²SCAN": 146.3, "LAK": 154.8, "HSE06": 157.4}, "least": {"r²SCAN": 46.4, "LAK": 43.4, "HSE06": 44.7}, "most": {"r²SCAN": 464.0, "LAK": 484.1, "HSE06": 495.8}}, "¹¹⁵In's isotropic coupling at the metal with the most spin at charge +1, in MHz": {"values": 8, "how_many_of_those_are_of_a_form_that": {"is shallow in r²SCAN, and may ionise in a larger cell": 5, "relaxes to another structure in HSE06, and ionises": 1}, "mean": {"r²SCAN": 2977, "LAK": 3112, "HSE06": 3205}, "standard_deviation": {"r²SCAN": 1081, "LAK": 1120, "HSE06": 1123}, "least": {"r²SCAN": 1465, "LAK": 1476, "HSE06": 1599}, "most": {"r²SCAN": 4510, "LAK": 4710, "HSE06": 4819}, "mean_by_the_atom's_neighbours,_or_for_a_hydroxyl's_H_by_its_O's": {"3 O (3 values)": {"r²SCAN": 3605, "LAK": 3769, "HSE06": 3821}, "4 O (4 values)": {"r²SCAN": 2544, "LAK": 2681, "HSE06": 2765}}}}